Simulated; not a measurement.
{"material": "amorphous Hf₅₄Sc₂₅La₂₁ oxide", "nominal_atomic_percent": {"Hf": 19.49, "La": 7.58, "O": 63.9, "Sc": 9.03}, "how_its_cells_were_made": "The learned potential PET-MAD-S 1.6 cooled 6 melts of about 97 atoms (starting temperature 4200 to 4400 K) at 91 to 280 K/ps, with its pressure corrected to DFT's, to 45% of their starting temperature, and then to 300 K in a few ps. VASP, in r²SCAN+rVV10 without spin, then relaxed each glass's atoms and volume at 0 K. Springs kept the hot anions from pairing. So fast a quench leaves more disorder than a real glass has, and the composition may really crystallise or unmix.", "cell": "Number 3 of 6. One cell's values scatter about the glass's.", "atoms_in_the_cell": {"Hf": 19, "La": 7, "O": 62, "Sc": 9}, "structure": {"method": "A learned potential's quench, last relaxed in r²SCAN+rVV10 by our DFT code.", "cubic_cell_side_angstrom": 10.852, "positions_angstrom": {"Hf": [[5.6, 1.2, 8.57], [0.54, 9.38, 8.34], [3.44, 9.46, 5.89], [6.25, 8.81, 3.76], [6.21, 8.85, 7.66], [1.55, 4.55, 0.01], [2.84, 4.14, 7.3], [9.47, 4.75, 1.3], [1.51, 3.82, 3.71], [7.6, 2.36, 0.15], [3.32, 10.08, 10.69], [9.62, 6.83, 3.6], [6.19, 5.14, 9.74], [1.3, 7.02, 5.18], [9.27, 3.8, 4.94], [8.91, 9.19, 5.76], [4.03, 2.59, 1.5], [9.12, 1.0, 2.93], [4.01, 1.73, 5.78]], "La": [[6.24, 4.14, 3.57], [3.56, 6.83, 2.21], [0.34, 1.22, 6.22], [10.0, 3.68, 8.66], [2.24, 10.74, 2.86], [0.33, 8.01, 0.55], [3.32, 6.99, 8.91]], "O": [[10.24, 7.71, 5.48], [2.54, 6.04, 6.59], [7.55, 4.66, 5.6], [2.48, 3.09, 5.45], [5.24, 1.88, 4.26], [7.88, 5.1, 8.48], [4.85, 9.03, 9.63], [3.19, 3.29, 10.75], [6.37, 7.09, 8.94], [8.68, 4.99, 3.22], [7.66, 4.47, 0.33], [4.64, 7.92, 6.74], [10.84, 0.24, 2.22], [8.05, 8.55, 10.2], [3.98, 0.79, 9.61], [7.04, 10.58, 8.21], [2.0, 5.03, 8.94], [2.07, 8.84, 9.66], [1.47, 0.32, 8.11], [4.81, 4.43, 5.76], [2.21, 6.43, 0.34], [4.3, 4.36, 2.34], [7.18, 10.79, 3.29], [6.34, 3.02, 9.34], [8.01, 8.05, 7.22], [10.44, 5.24, 10.46], [5.88, 8.96, 1.75], [6.86, 9.66, 5.68], [10.51, 7.63, 8.95], [0.62, 7.5, 3.19], [6.21, 2.05, 6.68], [3.87, 2.44, 7.73], [2.52, 0.36, 5.26], [5.24, 6.31, 0.27], [9.43, 6.81, 1.58], [8.23, 8.2, 3.94], [2.55, 5.57, 4.05], [9.03, 1.72, 9.68], [4.17, 0.45, 1.48], [10.83, 5.23, 4.8], [9.28, 2.67, 1.49], [1.22, 2.95, 7.7], [4.6, 9.82, 4.24], [10.39, 10.13, 10.12], [6.51, 0.64, 10.41], [1.71, 8.63, 6.73], [2.68, 8.95, 1.45], [0.63, 2.74, 10.29], [4.63, 10.77, 6.96], [9.32, 0.1, 4.79], [9.92, 10.16, 7.23], [8.0, 2.4, 4.07], [2.45, 2.31, 2.72], [4.73, 4.99, 8.33], [1.81, 0.52, 0.14], [0.66, 4.49, 1.93], [2.95, 7.98, 4.54], [5.5, 6.88, 3.88], [10.73, 2.56, 4.09], [8.35, 0.42, 1.07], [6.12, 2.35, 1.61], [9.47, 2.8, 6.61]], "Sc": [[10.7, 1.05, 0.29], [6.19, 0.18, 1.57], [8.6, 7.08, 8.83], [4.21, 6.32, 5.37], [6.19, 8.07, 10.8], [6.38, 4.05, 7.04], [8.38, 10.51, 9.81], [6.91, 0.93, 5.08], [2.23, 1.78, 9.25]]}}, "density": {"method": "The volume that VASP's r²SCAN+rVV10 gave after the learned potential's quench.", "known_error": "It was 4% from the measured density (root mean square) in 45 oxide glasses and dense films.", "g_per_cm3": 7.49}, "thermal_conductivity": {"method": "Calculated by the harmonic theory of Allen and Feldman, in r²SCAN+rVV10 without spin, by our plane-wave PAW DFT code. That relaxed the cell's atoms again at its volume, to 0.003 eV/Å, and found its force constants by perturbation theory, at 500 eV and Γ. They were interpolated to 4×4×4 wavevectors, with the long-ranged forces of the Born charges. A mode's diffusivity sums its couplings to the others by the heat flux, and we gave that sum's delta function a Gaussian's standard deviation of 1.1 meV, which is four spacings of the lower half of the modes. The modes have Bose–Einstein statistics, and the structure is frozen at every temperature. Anharmonicity, the long free paths of sound waves, any electrons' heat and a film's interfaces are left out.", "known_error": "It usually reads low, and it failed its check on films. For about 55 bulk oxide glasses at room temperature, it gave a median 0.8 of the measured value, and 0.65 to 1.1 for eight in ten. About a quarter of those were measured as diffusivities, which we multiplied by our own heat capacities. For 19 oxide and nitride films the median was 0.8 too, but that range was 0.5 to 1.6, and it predicted the changes between one laboratory's films no better than assuming none. In–Zn and In–Ga–Zn oxides read 0.45 to 0.75, and no oxide of Hf or Zr could be checked. Other temperatures are nearly unchecked, and the cold values can be much lower still, as Si₃N₄'s was at 100 K.", "at_300_k_w_per_m_k": 0.792, "along_x_y_and_z_at_300_k_w_per_m_k": [0.808, 0.78, 0.787], "by_temperature_w_per_m_k": {"100 K": 0.39, "150 K": 0.544, "200 K": 0.657, "250 K": 0.736, "300 K": 0.792, "400 K": 0.859, "500 K": 0.895, "600 K": 0.917}}, "dielectric_response": {"method": "Perturbation theory in r²SCAN+rVV10 by our DFT code, on a shifted 2×2×2 mesh, with the ions' part from the harmonic modes at Γ. One soft mode can dominate that part in a cell.", "known_error": "These weren't themselves checked against measurements. In 356 oxide cells both constants were a median 2% above those of a method in VASP, whose static constant erred by about 25% against measured oxides. That one was 1.6 to 1.8 times too high for five of nine films with much La or Zr, and only 0.4 to 0.6 of the four highest measured constants, those of Nb₂O₅, SrTa₂O₆, LaLuO₃ and a bismuth borate.", "electronic_dielectric_constant": 4.31, "static_dielectric_constant": 21.1, "mean_born_charges_e": {"Hf": 4.95, "La": 4.26, "O": -2.53, "Sc": 3.68}}, "notes_on_the_results": {"remarks": ["1 of the 6 melts showed Bragg peaks at first, and ended amorphous only when cooled again, faster."]}, "run_times": ["r²SCAN+rVV10 relaxation, perturbation theory with a field and Allen–Feldman sums in our DFT code (97 atoms): 741 s on 16 vCPUs (AMD EPYC)."]}